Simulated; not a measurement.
{"film": "amorphous In–Ga–Zn oxide (In:Ga:Zn = 1:3:6)", "defect": "an oxygen vacancy", "method": "Plane-wave PAW DFT in VASP 6.6.1, with the potentials In_d, Ga_d_GW, Zn, O and H, at 450 eV, in a periodic amorphous cell of about 72 metal atoms, made self-consistent at the one k-point (¼, ¼, ¼). Each run begins with a rough one in PBEsol, which in a charged cell gives a BRMIX warning, as it starts from neutral atoms. Every run is a single point at a structure that r²SCAN relaxed in our DFT code, in a cell that a learned potential had quenched. A defect's structure is a minimum from a search about one site. It needn't be the lowest there, nor its charge the stable one. The cell has one defect for about 100 O, and a uniform background cancels any charge. Its O are matched to the perfect film's by the least movement, which also names any vacant site, and a distance from the defect is from the nearest of that site and its H. r²SCAN and LAK are meta-GGAs, and HSE06 is a screened hybrid. A hyperfine coupling, as ESR or ENDOR sees it, is between the cell's one unpaired electron and a nucleus, with the atoms at rest, scalar relativity and no spin–orbit coupling. It has an isotropic (Fermi contact) part and a dipolar one, and its principal values include both. The core's polarisation is included for O, and left out for the metals. The nuclear g-factors are 5.586 for ¹H, −0.758 for ¹⁷O, 1.231 for ¹¹⁵In, 1.344 for ⁶⁹Ga and 0.350 for ⁶⁷Zn, from PySCF's table. An atom's spin is that within its own sphere, so the atoms' spins add up to less than one, and H's small sphere holds only about 37% of a neutral H atom's. The spread is the share of the atoms over which the spin lies, by the participation ratio of their spins' sizes. The pattern's standard deviation is that in field of all the ESR lines together, resolved splittings included, from the couplings of all the cell's In, Ga and H, taken as those isotopes, over all directions, at a g of 2 and in a much greater field. It isn't one line's width, and where one nucleus gives most of it, ESR may see separate lines. In, Ga and Zn count as bonded to O within 2.65, 2.35 and 2.5 Å, and to H within 2.45, 2.2 and 2.25, and H to O within 1.3.", "film's_making": "The film is modelled by 8 cubic, periodic and stoichiometric cells of 154 atoms, with no surface and no hydrogen of their own. A learned potential cooled each from a melt, at 10 K/ps from 1,900 to 700 K, at no pressure. r²SCAN relaxed the cells to zero pressure, though a cube keeps a shear stress of about 1 GPa, and aged them: it put a vacancy (neutral, and +2) or a proton at each O, or a hydride beside each metal atom, relaxed, undid that and relaxed again, and kept any form that was over 0.04 eV lower with no O–O or metal–metal bond. A wider search can still find lower ones. A sputtered or ALD film isn't made so, and its structure may differ.", "known_errors": "Such a form is almost never the stable one, and many sites have none. Of about 2,100, 99% lay over the mean of the two neighbouring charges in HSE06, and a neutral H atom by 1.7 to 3.2 eV. In eight small radicals in r²SCAN, each element's largest principal values were on average within 3% of those of PySCF with all electrons. In another, whose spin lies in a p orbital of O, r²SCAN's isotropic part there was 50% too large, and HSE06's 4%. At a Zn with spin in its d shell, the core's term that is left out can exceed the isotropic coupling. In six defects' cells in r²SCAN, four k-points moved the largest isotropic coupling by at most 3%, though in three the gap closed, so a larger cell, which wasn't tried, might not hold the electron so. LAK's and HSE06's values are at r²SCAN's structure, and would differ at their own. No second code has repeated a film.", "lab_check": "Against the largest principal values at ten nuclei, of interstitial Zn in ZnSe, H in CaF₂, muonium in MgO and the radicals ZnH, GaO and InO, HSE06's median miss was 5%, with eight within 30%, which passes our bars of 15% and three quarters. r²SCAN's was 5%, and LAK's 6%. But the only Ga and In among them, in GaO and InO, were 46 and 68% too small in HSE06, 30 and 44% in r²SCAN, and 10 and 12% in LAK. We found no measured coupling of a vacancy, or in a film.", "series": "Hyperfine couplings: oxygen vacancies in amorphous In–Ga–Zn oxide (In:Ga:Zn = 1:3:6)", "cell": {"name": "cell 8, site 132", "atoms_with_no_defect": "In7 Ga21 Zn42 O84", "side_Å": 12.48, "film's_density_g/cm³": 5.44}, "charge": "+1", "metals_about_the_vacant_site_in_the_perfect_film": "GaZn3", "atoms_within_4_Å_of_the_defect_or_described_below,_by_their_numbers_in_this_cell,_xyz_in_Å": "the vacant site: 0.00 0.00 0.00; Ga 14: 1.19 -0.58 1.27; Zn 29: 0.22 1.90 -0.05; Zn 39: -2.20 -0.35 0.58; O 97: -1.58 -2.08 -0.20; O 139: 2.55 -0.92 0.10; O 115: -0.89 1.99 -1.63; Zn 36: -0.90 -1.63 -2.00; O 136: 0.40 -2.03 2.03; Zn 48: 2.29 -0.74 -1.76; O 124: -1.92 -0.04 2.38; O 135: -0.23 2.61 1.73; O 99: 1.81 0.97 -2.49; O 107: 1.83 0.39 2.68; O 127: 0.97 -2.00 -2.53; O 117: -1.13 -0.17 -3.24; O 83: -3.35 0.26 -0.81; O 75: 2.06 2.82 -0.21; Zn 32: -2.45 1.03 -2.34; Ga 15: 0.88 1.95 3.03; Zn 63: 0.17 1.41 -3.44; In 2: -0.45 -3.60 0.90; In 5: -0.75 4.72 1.52; Zn 66: 1.34 -2.84 3.50", "electrons": "one more than O²⁻, OH⁻, H⁻ and H₂ need", "spin's_spread": {"r²SCAN": 0.06, "LAK": 0.061, "HSE06": 0.051}, "atom_with_the_most_spin_in_its_sphere": {"r²SCAN": "Ga 14", "LAK": "Ga 14", "HSE06": "Ga 14"}, "nuclei,_which_are_any_H_and_the_atoms_with_the_most_spin_or_contact_density": [{"nucleus": "⁶⁹Ga of atom 14", "neighbours": "O at 1.82, 1.82 and 1.82 Å; nearest metal Zn at 2.97 Å", "from_the_defect_Å": 1.83, "in_the_perfect_film": "O at 1.82, 1.83, 1.85 and 1.87 Å; nearest metal Zn at 3.10 Å", "moved_from_there_Å": 0.17, "spin_in_s,_p_and_d": {"r²SCAN": "0.056 0.084 0.012", "LAK": "0.057 0.083 0.011", "HSE06": "0.058 0.089 0.013"}, "isotropic_coupling_MHz": {"r²SCAN": 1060, "LAK": 1081, "HSE06": 1082}, "principal_values_MHz": {"r²SCAN": [1002, 1004, 1176], "LAK": [1018, 1020, 1205], "HSE06": [1020, 1022, 1203]}}, {"nucleus": "⁶⁷Zn of atom 29", "neighbours": "O at 1.93, 1.97 and 2.06 Å; nearest metal Ga at 2.97 Å", "from_the_defect_Å": 1.91, "in_the_perfect_film": "O at 1.96, 1.97, 2.00 and 2.07 Å; nearest metal Zn at 3.00 Å", "moved_from_there_Å": 0.14, "spin_in_s,_p_and_d": {"r²SCAN": "0.028 0.036 0.013", "LAK": "0.027 0.037 0.013", "HSE06": "0.031 0.038 0.011"}, "isotropic_coupling_MHz": {"r²SCAN": 125, "LAK": 116, "HSE06": 130}, "principal_values_MHz": {"r²SCAN": [116, 119, 141], "LAK": [106, 110, 133], "HSE06": [121, 124, 146]}}, {"nucleus": "¹⁷O of atom 139", "neighbours_(and_how_many_O_each_metal_has)": "Ga at 1.82 Å (3 O), Zn at 1.89 Å (4 O), Zn at 1.91 Å (4 O)", "from_the_defect_Å": 2.72, "in_the_perfect_film": "Ga at 1.85 Å (4 O), Zn at 1.90 Å (4 O), Zn at 1.91 Å (4 O), Zn at 2.45 Å (5 O)", "moved_from_there_Å": 0.23, "spin_in_s,_p_and_d": {"r²SCAN": "0.005 0.065 0.000", "LAK": "0.005 0.069 0.000", "HSE06": "0.005 0.063 0.000"}, "isotropic_coupling_MHz": {"r²SCAN": -44.3, "LAK": -47.1, "HSE06": -43.7}, "principal_values_MHz": {"r²SCAN": [-31.1, -31.2, -70.5], "LAK": [-34.0, -34.4, -72.9], "HSE06": [-30.6, -31.0, -69.5]}}, {"nucleus": "¹⁷O of atom 107", "neighbours_(and_how_many_O_each_metal_has)": "Ga at 1.82 Å (3 O), Ga at 1.85 Å (4 O), In at 2.28 Å (5 O)", "from_the_defect_Å": 3.26, "in_the_perfect_film": "Ga at 1.83 Å (4 O), Ga at 1.85 Å (4 O), In at 2.31 Å (5 O)", "moved_from_there_Å": 0.16, "spin_in_s,_p_and_d": {"r²SCAN": "0.003 0.041 0.000", "LAK": "0.003 0.042 0.000", "HSE06": "0.003 0.040 0.000"}, "isotropic_coupling_MHz": {"r²SCAN": -23.5, "LAK": -25.5, "HSE06": -23.5}, "principal_values_MHz": {"r²SCAN": [-14.8, -15.1, -40.7], "LAK": [-17.2, -17.3, -42.0], "HSE06": [-14.6, -15.2, -40.6]}}, {"nucleus": "⁶⁷Zn of atom 66", "neighbours": "O at 1.91, 1.92, 2.06 and 2.29 Å; nearest metal Ga at 2.95 Å", "from_the_defect_Å": 4.7, "in_the_perfect_film": "O at 1.90, 1.91, 2.05 and 2.32 Å; nearest metal Ga at 2.95 Å", "moved_from_there_Å": 0.09, "spin_in_s,_p_and_d": {"r²SCAN": "0.003 0.002 0.001", "LAK": "0.003 0.002 0.001", "HSE06": "0.003 0.002 0.000"}, "isotropic_coupling_MHz": {"r²SCAN": 15.1, "LAK": 13.9, "HSE06": 13.0}, "principal_values_MHz": {"r²SCAN": [14.5, 14.8, 15.9], "LAK": [13.3, 13.6, 14.7], "HSE06": [12.5, 12.6, 13.7]}}, {"nucleus": "¹¹⁵In of atom 5", "neighbours": "O at 2.07, 2.10, 2.15, 2.19 and 2.31 Å; nearest metal Ga at 3.18 Å", "from_the_defect_Å": 5.01, "in_the_perfect_film": "O at 2.08, 2.11, 2.16, 2.17 and 2.28 Å; nearest metal Ga at 3.17 Å", "moved_from_there_Å": 0.03, "spin_in_s,_p_and_d": {"r²SCAN": "0.002 0.001 0.001", "LAK": "0.002 0.001 0.001", "HSE06": "0.002 0.001 0.001"}, "isotropic_coupling_MHz": {"r²SCAN": 65.9, "LAK": 55.2, "HSE06": 56.9}, "principal_values_MHz": {"r²SCAN": [63.9, 64.1, 69.8], "LAK": [53.1, 53.2, 59.3], "HSE06": [54.9, 55.0, 60.8]}}], "ESR_pattern's_standard_deviation_mT": {"whole": {"r²SCAN": 43.3, "LAK": 43.8, "HSE06": 43.9}, "without_the_nucleus_that_adds_most": {"r²SCAN": 8.2, "LAK": 6.6, "HSE06": 7.1}}, "run_times": ["r²SCAN single point with spin, and hyperfine couplings, in VASP (153 atoms): 1,668 s on 16 vCPUs (AMD EPYC).", "LAK single point with spin, and hyperfine couplings, in VASP (153 atoms): 1,296 s on 16 vCPUs (Intel Xeon).", "HSE06 single point with spin, and hyperfine couplings, in VASP (153 atoms): 3,197 s on 32 vCPUs (Intel Xeon)."]}